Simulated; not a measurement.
{"formula": "PbAlO(BO3)", "space_group": "Pnma", "property": "relaxed structure and ground state", "method": {"name": "MS2", "program": "VASP 6.6.1", "in_general": "The crystal is relaxed with density functional theory in VASP, a plane-wave PAW code, using MS2, a meta-GGA functional, with spin. DFT starts from a learned potential's guess (PET-MAD or PET-OMat) where that lies near the starting structure, and from the starting structure too where the guess goes far. A few collinear magnetic orders are tried wherever a moment survives, and the relaxation keeps the starting symmetry unless such an order lowers it. All this is at 0 K, for perfectly ordered crystals, without zero-point energy, spin–orbit coupling, a Hubbard U or long-range dispersion forces. VASP gives the energies, forces and stresses, and our own optimiser moves the atoms and the cell, with the stress corrected for the finite cutoff. In our tests, runs on one structure settled in states up to 0.17 eV per atom apart, and volumes were up to 8% too small.", "caveats": ["Spin–orbit coupling, which is left out, may narrow this gap. In our tests on 186 insulators with lead, pooled over methods from PBE and r²SCAN to hybrids and G₀W₀, it took 0.3 eV off the gap in the median, and up to 1.4."]}, "structure": {"cell": {"a": 6.979, "b": 5.742, "c": 8.012}, "sites": [["Pb", "4c", 0.0653, 0.25, 0.3637], ["Al", "4a", 0, 0, 0], ["B", "4c", 0.2716, 0.25, 0.7579], ["O", "4c", 0.165, 0.25, 0.9022], ["O", "4c", 0.4008, 0.25, 0.3882], ["O", "8d", 0.173, 0.5435, 0.1847]], "relaxed_in": "MS2", "starting_structure": "a measured one from the Crystallography Open Database", "before_relaxation": {"space_group": "Pnma", "cell": {"a": 6.921, "b": 5.713, "c": 8.021}, "sites": [["Pb", "4c", 0.0623, 0.25, 0.3619], ["Al", "4a", 0, 0, 0], ["B", "4c", 0.2701, 0.25, 0.7585], ["O", "4c", 0.1669, 0.25, 0.9039], ["O", "4c", 0.4002, 0.25, 0.3885], ["O", "8d", 0.1722, 0.5436, 0.1844]]}}, "values": {"volume_Å3_per_atom": 11.47, "density_g_per_cm3": 6.39, "formation_energy_eV_per_atom": -2.369, "band_gap_eV": 2.94, "least_direct_gap_eV": 3.04, "magnetic_order": "none"}, "measured": ["Measured at an unlisted temperature: a = 6.921 Å, b = 5.713 Å and c = 8.021 Å (Park et al., Solid State Sciences 5, 565, 2003; COD 1533961). The relaxed volume is 1.2% larger. In the measured cell, the relaxed fractional coordinates put every atom within 0.03 Å of its measured place."], "notes_on_the_results": {"notes": ["Relaxed PbAlO(BO₃): space group Pnma, 28 atoms in the primitive cell, 11.47 Å³ per atom, 6.39 g/cm³", "Neighbours: Pb has 4 O (1 at 2.32, 2 at 2.34 and 1 at 2.35 Å) [PbO₄, all to one side, with angles of 68, 74, 92 and 124°]. Al has 6 O (2 at 1.83, 2 at 1.93 and 2 at 2.00 Å) [AlO₆ octahedron, angles 81 to 99°]. B has 3 O (1 at 1.37 and 2 at 1.38 Å). O1 has 1 B at 1.37 Å and 2 Al at 2.00 Å. O2 has 2 Al at 1.83 Å (103° apart) and 2 Pb at 2.32 and 2.35 Å. O3 has 1 B at 1.38 Å, 1 Al at 1.93 Å (B–O–Al 128°) and 1 Pb at 2.34 Å. The shortest Al–Al distance is 2.87 Å, Pb–Al 3.28 Å and Pb–Pb 3.72 Å.", "Formation energy: −2.369 eV per atom, from fcc Pb (space group Fm-3m), fcc Al (space group Fm-3m), α-rhombohedral B (space group R-3m) and O₂ molecules.", "Magnetism: no moments survive from a start with parallel spins.", "Band gap (MS2): 2.94 eV, indirect, from Γ to a point near k = (0, 0.2, 0.25). At their nearest, the two edges' k-points lie 0.29 Å⁻¹ apart. The least direct gap is 3.04 eV, at a point near k = (0, 0.07, 0). Spin–orbit coupling, which is left out, may narrow this gap. In our tests on 186 insulators with lead, pooled over methods from PBE and r²SCAN to hybrids and G₀W₀, it took 0.3 eV off the gap in the median, and up to 1.4. Here k is in the reciprocal axes of the conventional cell."]}, "run_times": {"this_calculation": ["VASP, MS2 single point (28 atoms, 16 k-points, spin-polarised, light settings): 9.5 min on 4 vCPUs (AMD EPYC).", "VASP, MS2 single point (28 atoms, 72 k-points): 6.1 min on 16 vCPUs (AMD EPYC).", "The learned potential PET-OMat, finite-difference Hessian to precondition DFT's relaxation (28 atoms): 10 s on 4 vCPUs (AMD EPYC).", "VASP, MS2 relaxation (28 atoms, 16 k-points, 4 steps): 6.8 min on 16 vCPUs (AMD EPYC).", "VASP, MS2 single point with band energies (28 atoms, 36 k-points, bands at 77 k-points): 19 min on 16 vCPUs (AMD EPYC).", "Together these used 9.0 vCPU-hours."]}}